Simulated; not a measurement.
{"formula": "BaGd2Si3O10", "space_group": "P2_1/m", "property": "infrared spectrum", "method": {"name": "r²SCAN, from the harmonic vibrations at Γ and the Born charges, with those charges from Berry phases, and with the electronic permittivity in HSE06", "program": "dft", "known_error": "In our tests of r²SCAN on 200 measured infrared and Raman lines of 41 crystals, half of the frequencies were within 1.6% and nine in ten within 7%, soft ones worst, but no intensity was compared with a measurement; none of those tests was on a magnet."}, "notes": ["In our tests HSE06's electronic permittivity was 5% below the measured one in MnO, and 7 to 25% below PBEsol+U's in four oxides.", "By symmetry, the optical modes are 26Ag + 22Bg, seen in Raman spectra alone; and 21Au + 24Bu, seen in infrared spectra alone.", "Only a few kinds of bond are examined in naming a mode's motion, so it may also stretch others.", "The lines are at their harmonic, transverse frequencies. Stability away from Γ wasn't calculated. Intensities are areas, averaged over directions and for a mole of the formula as it's written. A relative one has the largest as 100, and is null where symmetry forbids the line. Brackets give the direction of the field that is absorbed. Only the main shares of the kinetic energy are given.", "The remaining notes are on the crystal's structure and ground state.", "The gap in r²SCAN is typically 20 to 30% too narrow, by our tests.", "r²SCAN can choose the wrong magnetic order, or give one to a crystal that really has none."], "structure": {"cell": {"a": 5.451, "b": 12.248, "c": 6.94, "beta": 106.4}, "sites": [["Ba", "2e", 0.2361, 0.25, 0.4841], ["Gd", "4f", 0.1612, 0.5976, 0.1872], ["Si", "2e", 0.4148, 0.25, 0.0113], ["Si", "4f", 0.3047, 0.5638, 0.7146], ["O", "2e", 0.1243, 0.25, 0.8662], ["O", "2e", 0.6207, 0.25, 0.8839], ["O", "4f", 0.1027, 0.5538, 0.8492], ["O", "4f", 0.1684, 0.626, 0.5073], ["O", "4f", 0.4253, 0.0531, 0.6878], ["O", "4f", 0.4505, 0.1428, 0.1593]], "relaxed_in": "r²SCAN", "starting_structure": "a measured one from the Crystallography Open Database"}, "values": {"infrared_active_lines": 45, "strongest_line_cm-1": 900, "its_intensity_km_per_mol": 2006, "total_intensity_km_per_mol": 12469, "highest_polar_longitudinal_frequency_cm-1": 1077, "lines": [{"frequency_cm-1": 50, "symmetry": "Au (∥ b)", "relative_intensity": 2, "raman_active": false, "kinetic_energy": "Gd 53%, O 23%, Ba 16%"}, {"frequency_cm-1": 62, "symmetry": "Bg", "relative_intensity": null, "raman_active": true, "kinetic_energy": "Gd 61%, Ba 21%"}, {"frequency_cm-1": 67, "symmetry": "Ag", "relative_intensity": null, "raman_active": true, "kinetic_energy": "Ba 43%, Gd 35%"}, {"frequency_cm-1": 76, "symmetry": "Ag", "relative_intensity": null, "raman_active": true, "kinetic_energy": "Ba 50%, Gd 35%"}, {"frequency_cm-1": 79, "symmetry": "Bg", "relative_intensity": null, "raman_active": true, "kinetic_energy": "Gd 43%, Ba 31%, O 23%"}, {"frequency_cm-1": 86, "symmetry": "Au (∥ b)", "relative_intensity": 0, "raman_active": false, "kinetic_energy": "Gd 73%, O 18%"}, {"frequency_cm-1": 92, "symmetry": "Au (∥ b)", "relative_intensity": 0, "raman_active": false, "kinetic_energy": "Ba 55%, Gd 31%"}, {"frequency_cm-1": 92, "symmetry": "Bu (⊥ b)", "relative_intensity": 2, "raman_active": false, "kinetic_energy": "Ba 74%, Gd 16%"}, {"frequency_cm-1": 93, "symmetry": "Ag", "relative_intensity": null, "raman_active": true, "kinetic_energy": "Ba 42%, Gd 35%, O 17%"}, {"frequency_cm-1": 104, "symmetry": "Ag", "relative_intensity": null, "raman_active": true, "kinetic_energy": "Ba 58%, Gd 24%"}, {"frequency_cm-1": 107, "symmetry": "Bu (⊥ b)", "relative_intensity": 4, "raman_active": false, "kinetic_energy": "Ba 75%"}, {"frequency_cm-1": 107, "symmetry": "Bg", "relative_intensity": null, "raman_active": true, "kinetic_energy": "Gd 41%, Ba 34%, O 20%"}, {"frequency_cm-1": 111, "symmetry": "Au (∥ b)", "relative_intensity": 1, "raman_active": false, "kinetic_energy": "O 80%", "motion": "bends Si₃O₁₀ groups"}, {"frequency_cm-1": 118, "symmetry": "Bg", "relative_intensity": null, "raman_active": true, "kinetic_energy": "O 51%, Gd 34%"}, {"frequency_cm-1": 127, "symmetry": "Bu (⊥ b)", "relative_intensity": 0, "raman_active": false, "kinetic_energy": "Gd 72%, O 19%"}, {"frequency_cm-1": 133, "symmetry": "Ag", "relative_intensity": null, "raman_active": true, "kinetic_energy": "O 68%, Gd 25%"}, {"frequency_cm-1": 136, "symmetry": "Bg", "relative_intensity": null, "raman_active": true, "kinetic_energy": "Gd 49%, O 37%"}, {"frequency_cm-1": 148, "symmetry": "Bg", "relative_intensity": null, "raman_active": true, "kinetic_energy": "O 72%, Si 19%"}, {"frequency_cm-1": 151, "symmetry": "Bu (⊥ b)", "relative_intensity": 6, "raman_active": false, "kinetic_energy": "O 77%, Gd 15%", "motion": "bends Si₃O₁₀ groups"}, {"frequency_cm-1": 157, "symmetry": "Bg", "relative_intensity": null, "raman_active": true, "kinetic_energy": "O 62%, Gd 21%, Si 16%"}, {"frequency_cm-1": 160, "symmetry": "Ag", "relative_intensity": null, "raman_active": true, "kinetic_energy": "Gd 50%, O 33%, Si 16%"}, {"frequency_cm-1": 161, "symmetry": "Au (∥ b)", "relative_intensity": 12, "raman_active": false, "kinetic_energy": "O 53%, Gd 34%"}, {"frequency_cm-1": 169, "symmetry": "Bu (⊥ b)", "relative_intensity": 6, "raman_active": false, "kinetic_energy": "O 71%, Si 17%"}, {"frequency_cm-1": 175, "symmetry": "Ag", "relative_intensity": null, "raman_active": true, "kinetic_energy": "Gd 45%, O 42%"}, {"frequency_cm-1": 190, "symmetry": "Au (∥ b)", "relative_intensity": 5, "raman_active": false, "kinetic_energy": "O 80%"}, {"frequency_cm-1": 196, "symmetry": "Ag", "relative_intensity": null, "raman_active": true, "kinetic_energy": "O 81%", "motion": "bends Si₃O₁₀ groups"}, {"frequency_cm-1": 208, "symmetry": "Bu (⊥ b)", "relative_intensity": 13, "raman_active": false, "kinetic_energy": "O 83%"}, {"frequency_cm-1": 209, "symmetry": "Bu (⊥ b)", "relative_intensity": 17, "raman_active": false, "kinetic_energy": "O 63%, Gd 21%, Si 15%"}, {"frequency_cm-1": 213, "symmetry": "Ag", "relative_intensity": null, "raman_active": true, "kinetic_energy": "O 79%, Si 16%"}, {"frequency_cm-1": 216, "symmetry": "Bg", "relative_intensity": null, "raman_active": true, "kinetic_energy": "O 60%, Si 24%, Gd 16%", "motion": "turns Si₃O₁₀ groups"}, {"frequency_cm-1": 219, "symmetry": "Au (∥ b)", "relative_intensity": 0, "raman_active": false, "kinetic_energy": "O 55%, Si 25%, Gd 20%", "motion": "turns Si₃O₁₀ groups"}, {"frequency_cm-1": 221, "symmetry": "Ag", "relative_intensity": null, "raman_active": true, "kinetic_energy": "O 66%, Si 18%, Gd 16%"}, {"frequency_cm-1": 247, "symmetry": "Bu (⊥ b)", "relative_intensity": 20, "raman_active": false, "kinetic_energy": "O 65%, Gd 28%"}, {"frequency_cm-1": 256, "symmetry": "Au (∥ b)", "relative_intensity": 2, "raman_active": false, "kinetic_energy": "O 76%", "motion": "bends Si₃O₁₀ groups"}, {"frequency_cm-1": 263, "symmetry": "Bg", "relative_intensity": null, "raman_active": true, "kinetic_energy": "O 82%", "motion": "bends Si₃O₁₀ groups"}, {"frequency_cm-1": 268, "symmetry": "Ag", "relative_intensity": null, "raman_active": true, "kinetic_energy": "O 76%, Si 21%", "motion": "bends Si₃O₁₀ groups"}, {"frequency_cm-1": 278, "symmetry": "Bu (⊥ b)", "relative_intensity": 3, "raman_active": false, "kinetic_energy": "O 54%, Si 36%", "motion": "bends Si₃O₁₀ groups"}, {"frequency_cm-1": 291, "symmetry": "Au (∥ b)", "relative_intensity": 2, "raman_active": false, "kinetic_energy": "O 86%", "motion": "bends Si₃O₁₀ groups"}, {"frequency_cm-1": 299, "symmetry": "Bg", "relative_intensity": null, "raman_active": true, "kinetic_energy": "O 74%, Si 17%", "motion": "bends Si₃O₁₀ groups"}, {"frequency_cm-1": 305, "symmetry": "Bu (⊥ b)", "relative_intensity": 13, "raman_active": false, "kinetic_energy": "O 87%", "motion": "bends Si₃O₁₀ groups"}, {"frequency_cm-1": 321, "symmetry": "Ag", "relative_intensity": null, "raman_active": true, "kinetic_energy": "O 80%", "motion": "bends Si₃O₁₀ groups"}, {"frequency_cm-1": 340, "symmetry": "Au (∥ b)", "relative_intensity": 5, "raman_active": false, "kinetic_energy": "O 95%", "motion": "bends Si₃O₁₀ groups"}, {"frequency_cm-1": 340, "symmetry": "Bg", "relative_intensity": null, "raman_active": true, "kinetic_energy": "O 95%", "motion": "bends Si₃O₁₀ groups"}, {"frequency_cm-1": 341, "symmetry": "Bu (⊥ b)", "relative_intensity": 5, "raman_active": false, "kinetic_energy": "O 88%", "motion": "bends Si₃O₁₀ groups"}, {"frequency_cm-1": 357, "symmetry": "Ag", "relative_intensity": null, "raman_active": true, "kinetic_energy": "O 88%", "motion": "bends Si₃O₁₀ groups"}, {"frequency_cm-1": 364, "symmetry": "Au (∥ b)", "relative_intensity": 2, "raman_active": false, "kinetic_energy": "O 87%", "motion": "bends Si₃O₁₀ groups"}, {"frequency_cm-1": 365, "symmetry": "Bu (⊥ b)", "relative_intensity": 7, "raman_active": false, "kinetic_energy": "O 86%", "motion": "bends Si₃O₁₀ groups"}, {"frequency_cm-1": 367, "symmetry": "Ag", "relative_intensity": null, "raman_active": true, "kinetic_energy": "O 90%", "motion": "bends Si₃O₁₀ groups"}, {"frequency_cm-1": 387, "symmetry": "Bg", "relative_intensity": null, "raman_active": true, "kinetic_energy": "O 88%", "motion": "bends Si₃O₁₀ groups"}, {"frequency_cm-1": 395, "symmetry": "Au (∥ b)", "relative_intensity": 6, "raman_active": false, "kinetic_energy": "O 97%", "motion": "bends Si₃O₁₀ groups"}, {"frequency_cm-1": 397, "symmetry": "Bg", "relative_intensity": null, "raman_active": true, "kinetic_energy": "O 96%", "motion": "bends Si₃O₁₀ groups"}, {"frequency_cm-1": 406, "symmetry": "Ag", "relative_intensity": null, "raman_active": true, "kinetic_energy": "O 84%", "motion": "bends Si₃O₁₀ groups"}, {"frequency_cm-1": 432, "symmetry": "Bu (⊥ b)", "relative_intensity": 0, "raman_active": false, "kinetic_energy": "O 75%, Si 24%", "motion": "bends Si₃O₁₀ groups"}, {"frequency_cm-1": 448, "symmetry": "Au (∥ b)", "relative_intensity": 0, "raman_active": false, "kinetic_energy": "O 66%, Si 32%", "motion": "bends Si₃O₁₀ groups"}, {"frequency_cm-1": 454, "symmetry": "Bg", "relative_intensity": null, "raman_active": true, "kinetic_energy": "O 81%, Si 18%", "motion": "bends Si₃O₁₀ groups"}, {"frequency_cm-1": 457, "symmetry": "Bu (⊥ b)", "relative_intensity": 3, "raman_active": false, "kinetic_energy": "O 73%, Si 25%", "motion": "bends Si₃O₁₀ groups"}, {"frequency_cm-1": 465, "symmetry": "Ag", "relative_intensity": null, "raman_active": true, "kinetic_energy": "O 68%, Si 30%", "motion": "bends Si₃O₁₀ groups"}, {"frequency_cm-1": 470, "symmetry": "Au (∥ b)", "relative_intensity": 28, "raman_active": false, "kinetic_energy": "O 71%, Si 29%", "motion": "bends Si₃O₁₀ groups"}, {"frequency_cm-1": 473, "symmetry": "Ag", "relative_intensity": null, "raman_active": true, "kinetic_energy": "O 74%, Si 24%", "motion": "bends Si₃O₁₀ groups"}, {"frequency_cm-1": 487, "symmetry": "Bg", "relative_intensity": null, "raman_active": true, "kinetic_energy": "O 72%, Si 27%", "motion": "bends Si₃O₁₀ groups"}, {"frequency_cm-1": 490, "symmetry": "Bu (⊥ b)", "relative_intensity": 22, "raman_active": false, "kinetic_energy": "O 73%, Si 26%", "motion": "bends Si₃O₁₀ groups"}, {"frequency_cm-1": 514, "symmetry": "Au (∥ b)", "relative_intensity": 20, "raman_active": false, "kinetic_energy": "O 76%, Si 23%", "motion": "bends Si₃O₁₀ groups"}, {"frequency_cm-1": 515, "symmetry": "Bu (⊥ b)", "relative_intensity": 14, "raman_active": false, "kinetic_energy": "O 78%, Si 21%", "motion": "bends Si₃O₁₀ groups"}, {"frequency_cm-1": 526, "symmetry": "Bg", "relative_intensity": null, "raman_active": true, "kinetic_energy": "O 79%, Si 20%", "motion": "bends Si₃O₁₀ groups"}, {"frequency_cm-1": 530, "symmetry": "Au (∥ b)", "relative_intensity": 2, "raman_active": false, "kinetic_energy": "O 91%", "motion": "bends Si₃O₁₀ groups"}, {"frequency_cm-1": 530, "symmetry": "Ag", "relative_intensity": null, "raman_active": true, "kinetic_energy": "O 74%, Si 24%", "motion": "bends Si₃O₁₀ groups"}, {"frequency_cm-1": 548, "symmetry": "Ag", "relative_intensity": null, "raman_active": true, "kinetic_energy": "O 79%, Si 21%", "motion": "bends Si₃O₁₀ groups"}, {"frequency_cm-1": 551, "symmetry": "Bg", "relative_intensity": null, "raman_active": true, "kinetic_energy": "O 82%, Si 16%", "motion": "bends Si₃O₁₀ groups"}, {"frequency_cm-1": 555, "symmetry": "Bu (⊥ b)", "relative_intensity": 7, "raman_active": false, "kinetic_energy": "O 82%, Si 17%", "motion": "bends Si₃O₁₀ groups"}, {"frequency_cm-1": 642, "symmetry": "Bu (⊥ b)", "relative_intensity": 19, "raman_active": false, "kinetic_energy": "O 55%, Si 45%", "motion": "stretches Si–O symmetrically"}, {"frequency_cm-1": 649, "symmetry": "Ag", "relative_intensity": null, "raman_active": true, "kinetic_energy": "O 52%, Si 48%", "motion": "stretches Si–O symmetrically"}, {"frequency_cm-1": 693, "symmetry": "Au (∥ b)", "relative_intensity": 3, "raman_active": false, "kinetic_energy": "Si 62%, O 38%", "motion": "stretches Si–O"}, {"frequency_cm-1": 700, "symmetry": "Bg", "relative_intensity": null, "raman_active": true, "kinetic_energy": "Si 61%, O 39%", "motion": "stretches Si–O"}, {"frequency_cm-1": 852, "symmetry": "Au (∥ b)", "relative_intensity": 15, "raman_active": false, "kinetic_energy": "O 74%, Si 26%", "motion": "stretches Si–O"}, {"frequency_cm-1": 858, "symmetry": "Bu (⊥ b)", "relative_intensity": 40, "raman_active": false, "kinetic_energy": "O 77%, Si 23%", "motion": "stretches Si–O"}, {"frequency_cm-1": 866, "symmetry": "Ag", "relative_intensity": null, "raman_active": true, "kinetic_energy": "O 85%, Si 15%", "motion": "stretches Si–O"}, {"frequency_cm-1": 879, "symmetry": "Bg", "relative_intensity": null, "raman_active": true, "kinetic_energy": "O 80%, Si 20%", "motion": "stretches Si–O"}, {"frequency_cm-1": 900, "symmetry": "Bu (⊥ b)", "relative_intensity": 100, "raman_active": false, "kinetic_energy": "O 66%, Si 34%", "motion": "stretches Si–O"}, {"frequency_cm-1": 903, "symmetry": "Au (∥ b)", "relative_intensity": 13, "raman_active": false, "kinetic_energy": "O 64%, Si 36%", "motion": "stretches Si–O antisymmetrically"}, {"frequency_cm-1": 912, "symmetry": "Ag", "relative_intensity": null, "raman_active": true, "kinetic_energy": "O 60%, Si 40%", "motion": "stretches Si–O antisymmetrically"}, {"frequency_cm-1": 914, "symmetry": "Bg", "relative_intensity": null, "raman_active": true, "kinetic_energy": "O 61%, Si 39%", "motion": "stretches Si–O antisymmetrically"}, {"frequency_cm-1": 935, "symmetry": "Bu (⊥ b)", "relative_intensity": 58, "raman_active": false, "kinetic_energy": "O 55%, Si 45%", "motion": "stretches Si–O antisymmetrically"}, {"frequency_cm-1": 936, "symmetry": "Ag", "relative_intensity": null, "raman_active": true, "kinetic_energy": "O 55%, Si 45%", "motion": "stretches Si–O antisymmetrically"}, {"frequency_cm-1": 961, "symmetry": "Bu (⊥ b)", "relative_intensity": 3, "raman_active": false, "kinetic_energy": "O 72%, Si 27%", "motion": "stretches Si–O"}, {"frequency_cm-1": 962, "symmetry": "Ag", "relative_intensity": null, "raman_active": true, "kinetic_energy": "O 71%, Si 29%", "motion": "stretches Si–O"}, {"frequency_cm-1": 964, "symmetry": "Bg", "relative_intensity": null, "raman_active": true, "kinetic_energy": "O 57%, Si 43%", "motion": "stretches Si–O antisymmetrically"}, {"frequency_cm-1": 967, "symmetry": "Au (∥ b)", "relative_intensity": 32, "raman_active": false, "kinetic_energy": "O 80%, Si 20%", "motion": "stretches Si–O antisymmetrically"}, {"frequency_cm-1": 970, "symmetry": "Ag", "relative_intensity": null, "raman_active": true, "kinetic_energy": "O 58%, Si 42%", "motion": "stretches Si–O antisymmetrically"}, {"frequency_cm-1": 982, "symmetry": "Bu (⊥ b)", "relative_intensity": 54, "raman_active": false, "kinetic_energy": "O 79%, Si 21%", "motion": "stretches Si–O"}, {"frequency_cm-1": 988, "symmetry": "Ag", "relative_intensity": null, "raman_active": true, "kinetic_energy": "O 83%, Si 17%", "motion": "stretches Si–O"}, {"frequency_cm-1": 989, "symmetry": "Au (∥ b)", "relative_intensity": 45, "raman_active": false, "kinetic_energy": "O 57%, Si 43%", "motion": "stretches Si–O antisymmetrically"}, {"frequency_cm-1": 993, "symmetry": "Bg", "relative_intensity": null, "raman_active": true, "kinetic_energy": "O 75%, Si 25%", "motion": "stretches Si–O antisymmetrically"}, {"frequency_cm-1": 1052, "symmetry": "Bu (⊥ b)", "relative_intensity": 8, "raman_active": false, "kinetic_energy": "O 60%, Si 40%", "motion": "stretches Si–O antisymmetrically"}]}, "ground_state": {"method": "r²SCAN", "program": "dft", "energy_above_hull_meV_per_atom": 4, "magnetic_order": "antiferromagnetic"}, "notes_on_the_results": {"notes": ["The Born charges, as means over directions and each element's atoms, are 2.70 for Ba, 3.84 for Gd, 3.31 for Si and −2.03 for O. A line's dipole needn't follow from the mean Born charges, since their principal values run from −3.01 to −1.30 for O."]}, "run_times": {"this_property": ["r²SCAN finite-difference Γ-point phonons with their ground state (32 atoms, 24 k-points, spin-polarised): 21 min on 16 vCPUs (AMD EPYC).", "r²SCAN single point with Berry-phase polarisation, 53 runs (32 atoms, 40 k-points, spin-polarised): 19 s to 2.0 min each on 16 vCPUs, summing to 34 min.", "HSE06 single point (32 atoms, 6 k-points, spin-polarised): 58 s on 16 vCPUs (Intel Xeon).", "HSE06 DFPT permittivity and Born charges with their ground state (32 atoms, 6 k-points, further k-points of its own for the field's response, spin-polarised): 5.7 min on 32 vCPUs (AMD EPYC).", "Together these used 18 vCPU-hours."]}}